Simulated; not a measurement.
{"formula": "SrTm2S4", "space_group": "Pnma", "property": "elastic stiffness", "method": {"name": "r²SCAN, from the stresses under strains of about 1% with the atoms relaxed, at 0 K", "program": "our DFT code", "known_error": "In our tests of r²SCAN on semiconductors and insulators without moments, the bulk modulus was typically 6% from the measured one (167 crystals), and the shear modulus 4%, mostly too high (57)."}, "notes": ["The constants are the independent ones, in Voigt's notation, with x along a and y in the plane of a and b.", "The first three moduli are a polycrystal's, as Hill's means of Reuss's and Voigt's bounds, and they give the sound speeds and the Debye temperature. The hydrostatic bulk modulus is a single crystal's, in the limit of zero pressure. The minimum conductivity is Cahill's estimate of what vibrations alone would carry in the same solid fully disordered, at high temperature, and isn't the crystal's.", "An elastically stable crystal can still have unstable vibrations.", "With 4f held in the core, any softening from those electrons' order or their response to a strain is left out. In our tests on 19 such crystals of trivalent lanthanides, eight of them elements, the bulk modulus was typically 4% from the measured one.", "The remaining notes are on the crystal's structure and ground state.", "Tm is calculated as trivalent, with its 4f electrons held in the core, so their moment and levels are left out. Its PAW file is pslibrary's, regenerated with an added f projector that was set by agreement with VASP.", "Tm's empty 4f level may really lie below the conduction band, and narrow the gap.", "The gap in r²SCAN is usually too narrow, unless a real 4f level lies inside it."], "structure": {"cell": {"a": 11.948, "b": 3.932, "c": 14.167}, "sites": [["Sr", "4c", 0.2409, 0.25, 0.163], ["Tm", "4c", 0.0639, 0.25, 0.3894], ["Tm", "4c", 0.082, 0.25, 0.9001], ["S", "4c", 0.0869, 0.25, 0.5769], ["S", "4c", 0.2944, 0.25, 0.8302], ["S", "4c", 0.373, 0.25, 0.5276], ["S", "4c", 0.4745, 0.25, 0.2841]], "relaxed_in": "r²SCAN", "starting_structure": "a calculated one from the Materials Project"}, "values": {"bulk_modulus_GPa": 69.1, "shear_modulus_GPa": 38.0, "young_modulus_GPa": 96.4, "poisson_ratio": 0.27, "elastically_stable": true, "elastic_constants_GPa": {"C11": 105, "C12": 37.2, "C13": 42.2, "C22": 139, "C23": 47.0, "C33": 131, "C44": 45.1, "C55": 30.2, "C66": 34.5}, "density_g_per_cm3": 5.53, "hydrostatic_bulk_modulus_GPa": 68.4, "bulk_modulus_bounds_GPa": [68.4, 69.8], "shear_modulus_bounds_GPa": [37.5, 38.5], "universal_anisotropy_index": 0.16, "bulk_over_shear_modulus": 1.82, "young_moduli_along_x_y_z_GPa": [87.5, 117, 106], "linear_compressibilities_along_x_y_z_per_TPa": [6.42, 4.09, 4.1], "longitudinal_sound_speed_km_per_s": 4.66, "transverse_sound_speed_km_per_s": 2.62, "mean_sound_speed_km_per_s": 2.92, "debye_temperature_K": 302, "minimum_lattice_thermal_conductivity_W_per_m_K": 0.67}, "measured": ["Measured: density 5.58 g/cm³ (CaFe2O4 type, X-ray density)."], "ground_state": {"method": "r²SCAN", "program": "our DFT code", "energy_above_hull_meV_per_atom": 0, "magnetic_order_without_4f_moments": "none"}, "run_times": {"this_property": ["Our DFT code, r²SCAN relaxation in a fixed cell for the elastic constants, 7 runs (28 atoms, 32 k-points): from 22 s (3 steps) to 43 s (5 steps) on 16 vCPUs (AMD EPYC), summing to 4.0 min."]}}